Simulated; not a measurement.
{"series": "Binding of CH₃O₃S⁻, to give M(II) with 1 × methanesulfonate, at a net charge of +1", "what_changes": "the element M", "about": "These values are gathered from the members' own records, and the series may have further members that aren't given here. A pair of members is compared in the methods that have both. The methods disagree on it if two put it in opposite orders, each by more than any stated margin, and it's otherwise too close to tell if one is within that margin. Signs are counted likewise. A percentage is null where the mean size is within the margin. Agreement between methods doesn't show that they're right.", "quantities": [{"quantity": "log₁₀ K of binding, with 12 outer waters", "methods_and_checks": ["Single points in def2-TZVPD and SMD water, with any CCSD(T) in a local approximation (DLPNO) and near its basis limit, on B3LYP-D4's structures and vibrations of the lowest forms that a learned potential proposed, at 25 °C. Any CCSD(T) has ωB97M-V's outer waters. All methods share their arrangements, which scatter by about 6 kJ/mol a solute, so small differences between members may be chance. Against 553 binding constants that were measured, or follow from measured constants, ωB97M-V's values with 12 outer waters were 2.5 powers of ten off on average (50% of their mean size), with a mean error of +1.8. The other methods' average misses were: PBE0-D3(BJ) 3.3, r²SCAN-D4 2.9, CCSD(T) 2.5 (on 131). Between like-charged cases that differ only in the ion or the ligand, the 2741 changes were off by 67% of their measured mean size, and 92% of the 1754 of a power of ten or more had the right sign. Within one oxidation state, the 2708 changes were off by 67% of their measured mean size, and 92% of the 1736 of a power of ten or more had the right sign. The check of ωB97M-V, whose marks were 2 powers of ten, 50% and 85%, was missed."], "members": [{"member": "Co", "note": "[Co(H₂O)₆]²⁺ + CH₃O₃S⁻ ⇌ [Co(CH₃O₃S)(H₂O)₅]⁺ + H₂O.", "ωB97M-V": 3.0, "PBE0-D3(BJ)": 3.1, "r²SCAN-D4": 3.0}, {"member": "Ni", "note": "[Ni(H₂O)₆]²⁺ + CH₃O₃S⁻ ⇌ [Ni(CH₃O₃S)(H₂O)₅]⁺ + H₂O.", "ωB97M-V": 3.0, "PBE0-D3(BJ)": 3.7, "r²SCAN-D4": 3.3}, {"member": "Cu", "note": "[Cu(H₂O)₆]²⁺ + CH₃O₃S⁻ ⇌ [Cu(CH₃O₃S)(H₂O)₅]⁺ + H₂O.", "ωB97M-V": 2.8, "PBE0-D3(BJ)": 3.4, "r²SCAN-D4": 2.9}, {"member": "Zn", "note": "[Zn(H₂O)₆]²⁺ + CH₃O₃S⁻ ⇌ [Zn(CH₃O₃S)(H₂O)₅]⁺ + H₂O.", "ωB97M-V": 1.2, "PBE0-D3(BJ)": 1.1, "r²SCAN-D4": 1.3, "CCSD(T)": 1.3}], "agreement": {"margin": 0.5, "all methods": {"on_each_member's_sign": {"agree": 4, "disagree": 0}, "on_each_pair's_order": {"agree": 3, "disagree": 0, "too_close_to_tell": 3}}, "PBE0-D3(BJ) against ωB97M-V": {"on_each_member's_sign": {"agree": 4, "disagree": 0}, "on_each_pair's_order": {"agree": 3, "disagree": 0, "too_close_to_tell": 3}, "mean_difference": 0.325, "mean_absolute_difference_as_percent_of_the_mean_size": 15.0, "mean_absolute_difference_in_changes_between_members_as_percent_of_their_mean_size": 51.8}, "r²SCAN-D4 against ωB97M-V": {"on_each_member's_sign": {"agree": 4, "disagree": 0}, "on_each_pair's_order": {"agree": 3, "disagree": 0, "too_close_to_tell": 3}, "mean_difference": 0.125, "mean_absolute_difference_as_percent_of_the_mean_size": 5.0, "mean_absolute_difference_in_changes_between_members_as_percent_of_their_mean_size": 16.1}}}, {"quantity": "log₁₀ K of binding, with no outer waters", "methods_and_checks": ["Single points in def2-TZVPD and SMD water, with any CCSD(T) in a local approximation (DLPNO) and near its basis limit, on B3LYP-D4's structures and vibrations of the lowest forms that a learned potential proposed, at 25 °C. Each species' form was chosen by ωB97M-V, allowing for outer waters, and so needn't be its lowest without them, or in another method. Against 553 binding constants that were measured, or follow from measured constants, ωB97M-V's values with no outer waters were 9.3 powers of ten off on average (185% of their mean size), with a mean error of +9.3. The other methods' average misses were: PBE0-D3(BJ) 10.0, r²SCAN-D4 10.1, LC-ωPBE-D3(BJ) 10.4, CCSD(T) 9.1 (on 188). Between like-charged cases that differ only in the ion or the ligand, the 2741 changes were off by 121% of their measured mean size, and 93% of the 1754 of a power of ten or more had the right sign. Within one oxidation state, the 2708 changes were off by 120% of their measured mean size, and 93% of the 1736 of a power of ten or more had the right sign. The check of ωB97M-V, whose marks were 2 powers of ten, 50% and 85%, was missed."], "members": [{"member": "Co", "note": "[Co(H₂O)₆]²⁺ + CH₃O₃S⁻ ⇌ [Co(CH₃O₃S)(H₂O)₅]⁺ + H₂O.", "ωB97M-V": 2.4, "PBE0-D3(BJ)": 2.7, "r²SCAN-D4": 2.9, "LC-ωPBE-D3(BJ)": 2.4}, {"member": "Ni", "note": "[Ni(H₂O)₆]²⁺ + CH₃O₃S⁻ ⇌ [Ni(CH₃O₃S)(H₂O)₅]⁺ + H₂O.", "ωB97M-V": 3.1, "PBE0-D3(BJ)": 3.4, "r²SCAN-D4": 3.7, "LC-ωPBE-D3(BJ)": 3.1}, {"member": "Cu", "note": "[Cu(H₂O)₆]²⁺ + CH₃O₃S⁻ ⇌ [Cu(CH₃O₃S)(H₂O)₅]⁺ + H₂O.", "ωB97M-V": 2.7, "PBE0-D3(BJ)": 3.1, "r²SCAN-D4": 3.5, "LC-ωPBE-D3(BJ)": 2.7}, {"member": "Zn", "note": "[Zn(H₂O)₆]²⁺ + CH₃O₃S⁻ ⇌ [Zn(CH₃O₃S)(H₂O)₅]⁺ + H₂O.", "ωB97M-V": 1.5, "PBE0-D3(BJ)": 1.8, "r²SCAN-D4": 1.9, "LC-ωPBE-D3(BJ)": 1.4, "CCSD(T)": 1.5}], "agreement": {"margin": 0.5, "all methods": {"on_each_member's_sign": {"agree": 4, "disagree": 0}, "on_each_pair's_order": {"agree": 4, "disagree": 0, "too_close_to_tell": 2}}, "PBE0-D3(BJ) against ωB97M-V": {"on_each_member's_sign": {"agree": 4, "disagree": 0}, "on_each_pair's_order": {"agree": 4, "disagree": 0, "too_close_to_tell": 2}, "mean_difference": 0.325, "mean_absolute_difference_as_percent_of_the_mean_size": 13.4, "mean_absolute_difference_in_changes_between_members_as_percent_of_their_mean_size": 5.9}, "r²SCAN-D4 against ωB97M-V": {"on_each_member's_sign": {"agree": 4, "disagree": 0}, "on_each_pair's_order": {"agree": 4, "disagree": 0, "too_close_to_tell": 2}, "mean_difference": 0.575, "mean_absolute_difference_as_percent_of_the_mean_size": 23.7, "mean_absolute_difference_in_changes_between_members_as_percent_of_their_mean_size": 25.5}, "LC-ωPBE-D3(BJ) against ωB97M-V": {"on_each_member's_sign": {"agree": 4, "disagree": 0}, "on_each_pair's_order": {"agree": 4, "disagree": 0, "too_close_to_tell": 2}, "mean_difference": -0.025, "mean_absolute_difference_as_percent_of_the_mean_size": 1.0, "mean_absolute_difference_in_changes_between_members_as_percent_of_their_mean_size": 5.9}}}, {"quantity": "the product's shortest bond from the centre to that ligand, in Å", "methods_and_checks": ["B3LYP-D4 in C-PCM water, with no outer waters. Each species' form was chosen by ωB97M-V, allowing for outer waters, and so needn't be its lowest without them, or in another method."], "members": [{"member": "Co", "note": "In [Co(CH₃O₃S)(H₂O)₅]⁺.", "B3LYP-D4": 2.118}, {"member": "Ni", "note": "In [Ni(CH₃O₃S)(H₂O)₅]⁺.", "B3LYP-D4": 2.088}, {"member": "Cu", "note": "In [Cu(CH₃O₃S)(H₂O)₅]⁺.", "B3LYP-D4": 2.016}, {"member": "Zn", "note": "In [Zn(CH₃O₃S)(H₂O)₅]⁺.", "B3LYP-D4": 2.12}]}]}